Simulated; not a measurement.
{"formula": "Zr6MoAg", "space_group": "I4/mmm", "property": "relaxed structure and formation energy", "method": {"name": "r²SCAN", "program": "dft", "known_error": "On alloys and other crystals with few anions or none in our tests, it missed measured formation enthalpies by 0.05 eV per atom and volumes by 1.5% on average. Its competing phases and elements may have used any of our builds. Put on one zero, their energies agreed within 0.13 meV per atom in nine of ten, but about one magnetic run in fifty ended in another state."}, "notes": ["A learned potential took the relaxation's first steps, and DFT finished it. No distortion of lower symmetry was looked for, except any that an order of spins or orbitals brings, so the crystal may be unstable against one.", "The hull is built from a list of measured and predicted phases of these elements, in the same method. Most of those were relaxed by a learned potential and then loosely by DFT, which in a few left the potential's cell as it was.", "In our tests the cohesive energies of 22 transition metals missed by 0.4 eV per atom on average, and a compound carries its elements' errors in proportion.", "The states at the Fermi level are averaged over about 0.1 eV.", "A label such as Zr1 counts that element's sites, in the structure's order.", "The formation energy is relative to ω-Zr (lower in r²SCAN than its usual form), bcc Mo and fcc Ag.", "Our list of phases has no other structure of this formula, so none was compared."], "structure": {"cell": {"a": 4.705, "c": 15.296}, "sites": [["Zr", "4e", 0, 0, 0.2439], ["Zr", "8g", 0, 0.5, 0.1121], ["Mo", "2a", 0, 0, 0], ["Ag", "2b", 0, 0, 0.5]], "relaxed_in": "r²SCAN", "before_relaxation": {"source": "a calculated one from the Alexandria database", "space_group": "I4/mmm", "cell": {"a": 4.728, "c": 15.223}, "sites": [["Zr", "4e", 0, 0, 0.2452], ["Zr", "8g", 0, 0.5, 0.1128], ["Mo", "2a", 0, 0, 0], ["Ag", "2b", 0, 0, 0.5]]}}, "values": {"formation_energy_eV_per_atom": 0.013, "energy_above_hull_meV_per_atom": 73, "cohesive_energy_eV_per_atom": 5.32, "band_gap_eV": 0.0, "states_at_fermi_level_per_eV_per_atom": 1.0, "unenhanced_sommerfeld_coefficient_mJ_per_K2_per_mol_of_atoms": 2.36, "density_g_per_cm3": 7.37, "volume_Å3_per_atom": 21.16, "magnetic_order": "none", "dimensions_of_bonding": 3, "is_polar": false, "nearest_neighbours_Å": {"Zr–Ag": 2.91, "Zr–Mo": 2.91, "Zr–Zr": 3.1}, "neighbours": {"Zr1": "12 Zr (4 at 3.10, 4 at 3.22 and 4 at 3.33 Å)", "Zr2": "2 Mo at 2.91 Å, 2 Ag at 2.91 Å and 9 Zr at 3.10 to 3.43 Å", "Mo": "8 Zr at 2.91 Å and 4 Ag at 3.33 Å", "Ag": "8 Zr at 2.91 Å and 4 Mo at 3.33 Å [distorted cuboctahedron]"}, "lowest_mixture_of_other_formulas": [{"formula": "Zr", "share_of_atoms": 0.438}, {"formula": "Zr2Ag", "space_group": "I4/mmm", "share_of_atoms": 0.375, "formation_energy_eV_per_atom": -0.097, "structure_is_from": "the Materials Project"}, {"formula": "ZrMo2", "space_group": "Fd-3m", "share_of_atoms": 0.188, "formation_energy_eV_per_atom": -0.13, "structure_is_from": "the Materials Project"}], "energy_above_that_mixture_meV_per_atom": 73}, "notes_on_the_results": {"notes": ["No lower state came from starting with parallel or opposed spins."]}, "run_times": {"relaxation_and_ground_state": ["The learned potential PET-MAD, first guess at the structure, which DFT may not use (8 atoms): 16 s on 4 vCPUs (AMD EPYC).", "r²SCAN single point, 18 runs: from 6 s (8 atoms, 243 k-points, light settings) to 27 s (16 atoms, 128 k-points, spin-polarised, light settings) on 4 vCPUs (AMD EPYC), summing to 4.5 min.", "r²SCAN relaxation (8 atoms, 243 k-points, 5 steps): 13 s on 4 vCPUs (AMD EPYC).", "r²SCAN single point with band energies (8 atoms, 288 k-points, bands at 128 k-points): 14 s on 4 vCPUs (AMD EPYC).", "Together these used 21 vCPU-minutes."]}}